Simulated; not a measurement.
{"material": "amorphous SiO₂/largely crystalline HfO₂ with an oxide layer of 50% Be and 50% V", "family": "dipole layers between amorphous silica and largely crystalline hafnia", "design": {"dopant": "V", "codopant": "Be", "share": 50}, "added_cations_1e14_per_cm2": {"Be": 3.63, "V": 3.63}, "method": "Learned potentials made this structure. NEP89 quenched the two films, and PET-MAD relaxed them, and then, with every mass set to 25 u, melted the middle of the stack at 5000 K, held it at 3200 K for 4.5 ps, cooled it to 1400 K in 9 ps and then to 100 K, and relaxed it. r²SCAN at 500 eV (PAW, Γ point, dipole correction) then relaxed it for up to 12 steps, towards 0.12 eV/Å. Atoms tagged 0 stayed where the potentials put them, and those tagged 2 moved as one body. The undoped stacks' and crystalline oxides' values were calculated beforehand in the DFT code, with the same PAW files. A threshold shift is the vacuum step of a blank, which is the same stack with a layer of HfO₂, less this stack's.", "check_against_measurements": "This method missed its check: for six elements, differences between mean shifts were 0.32 V off, where 0.25 was allowed and predicting no change gives 0.44. That supports a large change's direction, and not its size. The other quantities are unchecked. No measured shift was compared for Be. No measured shift was compared for V.", "limits": "There is no silicon channel, gate metal or fixed charge, and the layer was put at the interface by hand. The potentials have no explicit long-range electrostatics. PET-MAD's energies favour large dipoles more than r²SCAN's do, so it probably exaggerates differences between layers. The slab's free faces can set its gap. The melt's height is fixed by an assumed volume for each oxide, which the added thickness mostly repeats.", "note": "This is one small glass. Its step scatters from glass to glass by 0.6 to 1.2 V, depending on the layer, so only the mean of many is a prediction. A state's shares are as the DFT code divides it among the atoms, and another division would give other shares.", "zero_of_the_shifts": "The blank only adds HfO₂ to HfO₂, which should shift nothing, yet its vacuum step lies 0.26 ± 0.05 V from that of the stack with no layer, for an unknown cause. So the zero of these shifts is unsure by about that much, and those from the blank were mostly more negative than the measured ones.", "threshold_shift_of_all_cells_V": {"mean": 0.004, "standard_error": 0.084, "cells": 123, "mean_from_the_stack_with_no_layer": 0.261}, "r2SCAN": {"vacuum_step_hafnia_less_silica_eV": -1.252, "slab_gap_eV": 1.718, "highest_filled_state_shares": {"Si": 0.0, "O": 0.95, "Hf": 0.05, "Be": 0.0, "V": 0.0}, "lowest_empty_state_shares": {"Si": 0.0, "O": 0.25, "Hf": 0.02, "Be": 0.01, "V": 0.72}, "threshold_shift_V": 0.631, "largest_force_left_eV_per_angstrom": 0.075, "dopants": {"Be": {"effective_coordination_number": 3.23, "oxygen_bond_angstrom": 1.592, "share_of_its_oxygens_on_Si": 0.33, "share_of_its_oxygens_on_Hf": 0.58}, "V": {"effective_coordination_number": 3.93, "oxygen_bond_angstrom": 1.723, "share_of_its_oxygens_on_Si": 0.13, "share_of_its_oxygens_on_Hf": 0.67}}, "Si_O_Si_bridges": 40, "oxygens_on_one_Si": 16, "O_O_bonds": 0}, "structure_from_the_learned_potentials": {"cell_angstrom": [10.5, 10.5, 29.0], "elements": "Si O O Si Si O O O O Si O O O Si O Si O Si O O O O Si O Si Si Si Si O O Si O O O Si Si Si Si O O O O Si O O O Si O O O O O O O O Si O O O O O O O O O Si O Si O Si O Si O O O Hf O O Hf O Hf Hf Hf O O Hf Hf O Hf O O O Hf O Hf O O O O O Hf Hf O O Hf O Hf O O O O O O Hf Hf O O Hf O O O O O Hf O Hf O O O Hf O Hf O O O Hf Hf O O Hf O O O O O O O Be O V O O Be V O O O O O O V O O Be Be V", "tags": "0111101011101010110111000111001100110100100001010011111111011110001000012122112121212112222112111121222122111121111221221211222222122112121121211111111111111111111111", "positions_angstrom": [[6.169, 8.598, 8.604], [0.767, 1.505, 11.918], [9.89, 3.157, 9.852], [9.799, 0.806, 11.862], [4.756, 0.185, 15.545], [3.147, 6.063, 6.845], [0.122, 5.401, 10.735], [7.966, 6.501, 6.102], [5.254, 8.286, 9.901], [10.245, 8.296, 11.918], [6.084, 10.27, 16.44], [3.481, 0.656, 8.265], [7.156, 3.404, 14.115], [1.668, 5.991, 7.535], [6.622, 8.45, 12.319], [1.436, 3.488, 6.236], [2.386, 10.077, 12.947], [2.046, 1.166, 12.849], [7.749, 8.847, 8.796], [8.556, 8.818, 16.448], [5.022, 1.26, 10.274], [2.818, 5.587, 11.29], [9.06, 3.06, 6.582], [9.16, 4.525, 7.226], [2.323, 1.757, 8.453], [9.46, 4.247, 10.983], [4.239, 5.09, 11.885], [1.482, 6.287, 10.628], [2.502, 4.258, 5.223], [5.231, 5.897, 5.445], [8.554, 7.683, 9.536], [8.785, 1.513, 12.932], [0.892, 1.212, 8.974], [1.892, 6.64, 9.015], [5.45, 7.797, 11.402], [8.693, 2.976, 13.691], [6.396, 6.218, 6.589], [3.441, 8.958, 13.453], [6.425, 4.864, 7.526], [9.197, 1.808, 7.615], [7.084, 7.328, 14.893], [5.918, 7.503, 7.445], [6.14, 3.351, 6.949], [2.119, 2.193, 6.9], [5.834, 2.175, 8.019], [2.927, 2.762, 9.593], [3.899, 4.96, 5.873], [4.1, 8.196, 12.176], [10.445, 3.09, 5.642], [4.702, 3.563, 6.2], [1.182, 7.556, 11.657], [3.306, 1.9, 12.15], [7.902, 4.493, 10.736], [9.49, 3.913, 12.601], [5.487, 6.107, 11.437], [3.982, 2.393, 10.791], [4.758, 3.758, 11.155], [9.23, 0.782, 10.312], [7.493, 2.953, 6.067], [4.317, 4.972, 13.499], [7.434, 6.96, 10.396], [9.692, 8.334, 10.417], [1.85, 1.789, 14.306], [9.209, 6.753, 8.433], [0.376, 6.528, 6.615], [5.028, 0.92, 8.683], [10.149, 9.823, 12.412], [9.854, 1.72, 9.098], [5.696, 10.062, 8.183], [9.309, 6.097, 6.985], [1.32, 4.409, 7.596], [6.516, 3.836, 18.595], [7.443, 10.012, 21.959], [8.992, 6.966, 18.123], [2.189, 2.276, 23.725], [5.693, 3.648, 22.249], [2.399, 3.616, 20.07], [0.065, 9.171, 18.136], [3.945, 6.231, 23.352], [9.07, 8.649, 20.222], [2.192, 3.646, 22.252], [5.628, 9.707, 18.522], [9.192, 8.898, 22.252], [6.542, 7.376, 17.718], [5.695, 5.086, 23.776], [7.774, 1.146, 19.848], [0.217, 7.656, 19.587], [7.441, 7.486, 21.768], [0.445, 6.233, 23.352], [0.44, 7.485, 21.768], [9.192, 7.528, 23.725], [5.899, 8.466, 20.061], [1.931, 10.118, 18.366], [5.694, 10.336, 23.775], [5.42, 3.751, 15.167], [0.692, 5.6, 19.032], [9.391, 3.615, 20.141], [3.859, 0.076, 18.804], [2.19, 7.526, 23.727], [1.869, 1.016, 19.82], [2.192, 8.897, 22.253], [7.444, 6.233, 23.351], [3.937, 7.485, 21.769], [9.814, 1.339, 19.282], [0.443, 0.984, 23.35], [0.442, 10.011, 21.962], [0.122, 4.824, 15.697], [4.722, 6.278, 15.856], [7.324, 5.175, 19.114], [7.734, 10.021, 18.639], [0.439, 2.234, 21.766], [9.255, 6.3, 15.657], [1.094, 3.413, 16.922], [2.584, 2.088, 16.09], [7.547, 7.267, 19.706], [9.192, 10.336, 23.775], [3.936, 2.234, 21.766], [2.824, 5.879, 14.834], [0.444, 4.762, 21.962], [2.193, 10.335, 23.776], [6.037, 4.042, 17.037], [5.69, 2.278, 23.721], [1.892, 8.694, 19.918], [2.394, 4.514, 18.25], [2.195, 5.085, 23.777], [3.943, 0.984, 23.35], [9.19, 2.278, 23.721], [3.943, 4.761, 21.962], [5.69, 7.527, 23.724], [9.193, 3.648, 22.25], [8.795, 0.628, 16.619], [7.443, 0.984, 23.348], [3.942, 10.01, 21.962], [5.814, 0.841, 19.817], [9.193, 6.185, 20.406], [5.692, 8.898, 22.251], [3.86, 1.936, 19.7], [7.438, 2.237, 21.765], [5.461, 3.463, 19.804], [9.829, 2.134, 17.297], [9.194, 5.086, 23.775], [3.461, 2.735, 17.92], [7.444, 4.763, 21.96], [4.076, 8.345, 17.612], [2.784, 7.81, 14.354], [1.749, 5.857, 16.581], [4.834, 1.813, 15.229], [0.522, 1.561, 20.28], [7.556, 2.546, 18.48], [9.466, 4.952, 19.174], [7.783, 9.832, 14.328], [9.562, 3.072, 15.124], [9.132, 9.818, 17.679], [4.811, 6.856, 17.419], [9.215, 7.6, 13.007], [3.326, 0.154, 16.335], [3.433, 3.967, 15.657], [4.658, 9.748, 14.238], [4.016, 5.746, 18.441], [1.169, 5.138, 14.108], [8.173, 7.213, 16.564], [1.038, 1.014, 17.134], [9.37, 4.247, 17.545], [7.696, 10.247, 15.881], [6.975, 5.612, 10.793], [7.7, 8.313, 13.665]]}, "structure_after_r2SCAN": {"cell_angstrom": [10.5, 10.5, 29.0], "elements": "Si O O Si Si O O O O Si O O O Si O Si O Si O O O O Si O Si Si Si Si O O Si O O O Si Si Si Si O O O O Si O O O Si O O O O O O O O Si O O O O O O O O O Si O Si O Si O Si O O O Hf O O Hf O Hf Hf Hf O O Hf Hf O Hf O O O Hf O Hf O O O O O Hf Hf O O Hf O Hf O O O O O O Hf Hf O O Hf O O O O O Hf O Hf O O O Hf O Hf O O O Hf Hf O O Hf O O O O O O O Be O V O O Be V O O O O O O V O O Be Be V", "tags": "0111101011101010110111000111001100110100100001010011111111011110001000012122112121212112222112111121222122111121111221221211222222122112121121211111111111111111111111", "positions_angstrom": [[6.169, 8.598, 8.604], [0.86, 1.451, 11.862], [9.918, 3.154, 9.838], [9.886, 0.764, 11.821], [5.018, 0.107, 15.424], [3.147, 6.063, 6.845], [0.22, 5.376, 10.738], [7.966, 6.501, 6.102], [5.282, 8.251, 9.898], [10.346, 8.278, 11.828], [6.364, 10.193, 16.293], [3.481, 0.656, 8.265], [7.334, 3.369, 14.091], [1.668, 5.991, 7.535], [6.671, 8.46, 12.303], [1.436, 3.488, 6.236], [2.533, 10.057, 12.914], [2.14, 1.136, 12.802], [7.749, 8.847, 8.796], [8.956, 8.645, 16.225], [5.042, 1.227, 10.272], [2.924, 5.569, 11.23], [9.06, 3.06, 6.582], [9.16, 4.525, 7.226], [2.323, 1.757, 8.453], [9.551, 4.243, 10.986], [4.338, 5.049, 11.811], [1.568, 6.264, 10.613], [2.502, 4.258, 5.223], [5.231, 5.897, 5.445], [8.6, 7.716, 9.525], [8.883, 1.471, 12.888], [0.892, 1.212, 8.974], [1.892, 6.64, 9.015], [5.529, 7.762, 11.389], [8.848, 2.917, 13.656], [6.396, 6.218, 6.589], [3.581, 8.93, 13.424], [6.425, 4.864, 7.526], [9.197, 1.808, 7.615], [7.3, 7.255, 14.809], [5.918, 7.503, 7.445], [6.14, 3.351, 6.949], [2.119, 2.193, 6.9], [5.834, 2.175, 8.019], [2.948, 2.76, 9.583], [3.899, 4.96, 5.873], [4.157, 8.104, 12.151], [10.445, 3.09, 5.642], [4.702, 3.563, 6.2], [1.283, 7.544, 11.618], [3.373, 1.939, 12.135], [7.995, 4.517, 10.776], [9.634, 3.878, 12.59], [5.591, 6.079, 11.418], [4.029, 2.392, 10.758], [4.854, 3.744, 11.037], [9.256, 0.762, 10.301], [7.493, 2.953, 6.067], [4.425, 4.866, 13.41], [7.528, 6.998, 10.449], [9.804, 8.363, 10.324], [1.934, 1.746, 14.259], [9.209, 6.753, 8.433], [0.376, 6.528, 6.615], [5.028, 0.92, 8.683], [10.253, 9.785, 12.366], [9.854, 1.72, 9.098], [5.696, 10.062, 8.183], [9.309, 6.097, 6.985], [1.32, 4.409, 7.596], [6.926, 3.63, 18.486], [7.854, 9.778, 21.765], [9.375, 6.784, 17.913], [2.601, 2.043, 23.53], [6.105, 3.414, 22.055], [2.791, 3.417, 19.886], [0.437, 8.971, 17.919], [4.356, 5.998, 23.158], [9.477, 8.471, 20.031], [2.604, 3.413, 22.057], [5.981, 9.489, 18.343], [9.604, 8.664, 22.058], [6.927, 7.133, 17.532], [6.107, 4.853, 23.581], [8.154, 0.849, 19.695], [0.62, 7.468, 19.377], [7.853, 7.252, 21.573], [0.856, 6.0, 23.158], [0.851, 7.252, 21.573], [9.604, 7.294, 23.531], [6.277, 8.243, 19.875], [2.287, 9.946, 18.134], [6.106, 10.103, 23.58], [5.618, 3.716, 15.133], [1.078, 5.405, 18.881], [9.838, 3.412, 19.939], [4.22, -0.168, 18.634], [2.601, 7.293, 23.533], [2.249, 0.816, 19.623], [2.603, 8.664, 22.059], [7.856, 5.999, 23.157], [4.349, 7.252, 21.574], [10.164, 1.089, 19.164], [0.854, 0.75, 23.155], [0.854, 9.777, 21.767], [0.403, 4.662, 15.549], [5.098, 5.986, 15.659], [7.73, 4.978, 18.985], [8.087, 9.756, 18.438], [0.85, 2.001, 21.571], [9.478, 6.08, 15.403], [1.369, 3.261, 16.816], [2.841, 1.948, 15.975], [7.951, 7.087, 19.52], [9.604, 10.102, 23.581], [4.348, 2.001, 21.572], [3.053, 5.842, 14.764], [0.856, 4.528, 21.768], [2.605, 10.102, 23.582], [6.361, 3.865, 16.969], [6.102, 2.044, 23.526], [2.284, 8.491, 19.694], [2.747, 4.318, 18.074], [2.607, 4.851, 23.582], [4.355, 0.75, 23.156], [9.602, 2.044, 23.527], [4.355, 4.528, 21.767], [6.102, 7.294, 23.529], [9.605, 3.415, 22.055], [9.116, 0.468, 16.491], [7.855, 0.751, 23.154], [4.354, 9.777, 21.768], [6.189, 0.622, 19.612], [9.593, 6.015, 20.228], [6.104, 8.665, 22.056], [4.234, 1.704, 19.516], [7.85, 2.003, 21.57], [5.87, 3.24, 19.677], [10.106, 1.99, 17.192], [9.606, 4.853, 23.581], [3.805, 2.517, 17.764], [7.855, 4.53, 21.765], [4.501, 8.109, 17.342], [2.974, 7.807, 14.398], [1.972, 5.751, 16.467], [5.018, 1.734, 15.13], [0.906, 1.34, 20.1], [7.97, 2.334, 18.36], [9.853, 4.775, 19.017], [8.001, 9.777, 14.224], [9.769, 2.942, 15.044], [9.509, 9.614, 17.469], [5.211, 6.611, 17.228], [9.305, 7.536, 12.866], [3.584, -0.007, 16.212], [3.631, 3.894, 15.667], [4.871, 9.7, 14.103], [4.369, 5.568, 18.268], [1.457, 5.059, 13.981], [8.528, 7.055, 16.384], [1.327, 0.873, 17.015], [9.678, 4.124, 17.385], [7.976, 10.164, 15.764], [7.081, 5.639, 10.818], [7.832, 8.262, 13.572]]}, "run_times": ["melt and quench of 2 cells with the learned potential PET-MAD, 64 runs (166 atoms): 1,975 to 5,824 s each on 4 vCPUs (AMD EPYC, Intel Xeon).", "r²SCAN relaxation, 127 runs (166 atoms): 112 to 1,187 s each on 16 vCPUs (AMD EPYC, Intel Xeon).", "HSE06 single point, 4 runs (166 atoms): 580 to 856 s each on 16 vCPUs (AMD EPYC, Intel Xeon)."]}